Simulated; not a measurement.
{"formula": "Sr5TeSe4", "space_group": "I4/m", "property": "dielectric response", "method": {"name": "r²SCAN perturbation theory for the field, and r²SCAN+rVV10 finite displacements for the vibrations, at 0 K", "program": "dft", "known_error": "In our tests against measurements, in r²SCAN, electronic permittivities of main-group and closed-shell compounds were typically 4% too high (65 crystals), and static ones under 20 were 4% off (85, mostly measured at room temperature)."}, "notes": ["The indices and the reflectance, at normal incidence, hold well below the gap and above the vibrations, and the polarisability is by Clausius and Mossotti's relation.", "Tensors have x along a and y in the plane of a and b, and a Born tensor is that of the atom at its site's listed position, with a row for each direction of the field. An element's sites are numbered in the structure's order.", "The listed frequencies are harmonic, at Γ and transverse, with each degenerate set given once. Stability away from Γ wasn't calculated.", "The values leave out spin–orbit coupling.", "The remaining notes are on the crystal's structure and ground state.", "The gap in r²SCAN+rVV10 is typically 20 to 30% too narrow, by our tests.", "With spin–orbit coupling a gap in r²SCAN+rVV10 is usually too narrow, so it needn't be nearer the real one than the gap without."], "structure": {"cell": {"a": 10.001, "c": 6.344}, "sites": [["Sr", "2a", 0, 0, 0], ["Sr", "8h", 0.1907, 0.3953, 0], ["Te", "2b", 0, 0, 0.5], ["Se", "8h", 0.1025, 0.6991, 0]], "relaxed_in": "r²SCAN+rVV10", "starting_structure": "a calculated one from the Alexandria database"}, "values": {"static_permittivity": 10.5, "electronic_permittivity": 4.87, "ionic_permittivity": 5.67, "refractive_index": 2.21, "principal_refractive_indices": [2.206, 2.206, 2.206], "birefringence": 0.0, "reflectance_below_the_gap": 0.142, "electronic_polarisability_Å3_per_formula_unit": 42.7, "static_permittivity_tensor": [[10.4, 0, 0], [0, 10.4, 0], [0, 0, 10.8]], "electronic_permittivity_tensor": [[4.87, 0, 0], [0, 4.87, 0], [0, 0, 4.87]], "born_charges_e": [{"site": "Sr1", "mean": 2.33, "tensor": [[2.28, 0, 0], [0, 2.28, 0], [0, 0, 2.43]]}, {"site": "Sr2", "mean": 2.35, "tensor": [[2.39, 0.02, 0], [0.03, 2.36, 0], [0, 0, 2.32]]}, {"site": "Te", "mean": -2.17, "tensor": [[-2.15, 0, 0], [0, -2.15, 0], [0, 0, -2.23]]}, {"site": "Se", "mean": -2.39, "tensor": [[-2.41, 0, 0], [-0.01, -2.4, 0], [0, 0, -2.37]]}], "infrared_active_frequencies_cm-1": [66, 87, 104, 125, 127, 136, 150, 173], "permittivity_that_each_adds": [0.04, 0.21, 0.04, 1.79, 1.59, 0.55, 1.29, 0.15], "other_optical_frequencies_cm-1": [82, 84, 100, 104, 111, 111, 132, 132, 135, 135, 152, 152], "highest_polar_longitudinal_frequency_cm-1": 200}, "ground_state": {"method": "r²SCAN+rVV10", "program": "dft", "energy_above_hull_meV_per_atom": 18, "magnetic_order": "none"}, "notes_on_the_results": {"notes": ["Of the 5.67 that the ions add to the mean permittivity, 1.79 comes from the vibration at 125 cm⁻¹ (kinetic energy 56% Se and 43% Sr), 1.59 from that at 127 cm⁻¹ (65% Se and 33% Sr) and 1.29 from that at 150 cm⁻¹ (57% Sr and 34% Se). The lowest vibration that adds 0.1 or more is at 87 cm⁻¹ (59% Sr and 36% Te), and adds 0.21. The polar vibrations' mean frequency, weighted by what each adds and taken over inverse squares, is 129 cm⁻¹.", "The lowest optical vibration's kinetic energy is 48% Te and 44% Sr, and the highest one's 63% Sr and 37% Te.", "The structure's symmetry forbids piezoelectricity."]}, "run_times": {"this_property": ["r²SCAN+rVV10 finite-difference Γ-point phonons with their ground state (10 atoms, 45 k-points): 39 s on 16 vCPUs (AMD EPYC).", "r²SCAN DFPT permittivity and Born charges with their ground state (10 atoms, 45 k-points, further k-points of its own for the field's response): 23 s on 16 vCPUs (AMD EPYC).", "Together these used 17 vCPU-minutes."]}}